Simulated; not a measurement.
{"step": "SiHOH* → SiOH* + H*", "face": "Ru(10-11)", "about": "Part of a network of reactions for the thermal atomic layer deposition of Ru on itself. The slab was cut from the crystal at rev-vdW-DF2's lattice (a = 2.711, c = 4.276 Å), and is 6.5 Å thick, with its lowest 50% of atoms held. In rev-vdW-DF2 its surface energy is 10% above that of the lowest face that was tried, (0001). In rev-vdW-DF2's tests of this slab with Cl, CO and an adatom, a finer k-mesh than the energies' moved an energy of adsorption by up to 0.02 eV (1.0%), a wider cell (where the site was the same) by 0.008 eV (0.4%), and more held layers by 0.09 eV (4.8%), where the percentages are of those energies' mean size.", "method": "Plane-wave PAW DFT in our DFT code. rev-vdW-DF2 made the structures and vibrations, from starts that learned potentials proposed, and r²SCAN+rVV10, optB88-vdW and RPBE are single points on those structures. optB88-vdW is close kin to rev-vdW-DF2, so their agreement shows little, and RPBE has no dispersion, so it binds large fragments too weakly. A star marks what is adsorbed. Each fragment is alone in its cell on a clean face, where a film that grows is crowded and rough. Energies are electronic, with no zero-point energy unless they say so. The slab is Ru56, with its lowest 28 atoms held, in a cell of 0.93 nm² by 22.5 Å, with a dipole correction. Its k-mesh is 2×2 shifted for structures and 3×3 for energies, which are extrapolated from a Gaussian smearing of 0.2 eV. Each energy had a search for lower electronic states. rev-vdW-DF2's also tested for a magnet, and the other methods have spin only where it found one. Wavenumbers are with the slab held still, so by the reduced mass the stretch of a bond to one of its atoms is too low, by up to about half where that atom is much the lighter. Reactants and products are each at their lowest found, and apart, from runs that aren't among those timed here. Atoms count as bonded within 1.22 times the sum of their covalent radii plus 0.1 Å, and hollows of different stacking aren't told apart.", "search": "The learned potential PET-MAD began 18 scans and 40 guesses with the bonds half made, and refined the lowest, which it also tried at 24 other places. Another learned potential climbed from 32 copies of the lowest tops. DFT tried 2 of the lowest paths, and a lower one may exist. Moves between sites and conformers are taken to be faster than the step. One calculator jumped between all these structures, which is the likely cause of any warning on its trajectory's energy.", "known_errors": ["Against 15 barriers of small molecules on Ru, Rh, Ir and NiAl, derived from measurements (three are those of functionals that match molecular beams, one of them RPBE), the mean absolute error was 0.41 eV (46% of the mean size) in rev-vdW-DF2, 0.50 (55%) in r²SCAN+rVV10, 0.35 (39%) in optB88-vdW and 0.16 (18%) in RPBE. On average rev-vdW-DF2 put the 7 from the gas 0.56 eV (77%) too low, the 5 splittings on the surface 0.29 eV (31%) too low and the 3 recombinations 0.28 eV (22%) too high. In rev-vdW-DF2, 29 differences between them of over 0.2 eV (0.87 on average) were 58% off, and 86% had the right sign. So rev-vdW-DF2 missed our pass mark (0.2 eV and 25%, with differences under 50% off and 85% right in sign). RPBE met it. Trends between faces are barely tested. No measured case had a halogen, a precursor or a large ligand, or was on Mo or a silicide.", "A random 162 steps were searched again on PET-MAD alone, about three times as hard and from another seed. In rev-vdW-DF2 its top was over 0.1 eV lower (about 14% of a typical barrier) in 24, and that much higher in 11. Only 10 of the lower ones were converged saddles that lead to the products, and those were at most 0.5 eV lower.", "As a test of the program alone, VASP made r²SCAN+rVV10 single points on the same structures for 1099 steps of smaller fragments without spin. Its barriers differed from our DFT code's by a mean 0.004 eV (0.6% of their mean size), and by at most 0.03."], "outcome": "The top is a saddle that was converged on DFT's forces, with a negative curvature along its mode. DFT relaxations from its two sides gave the structures before and after it. Those could stop at 0.05 eV/Å, so either may be a shelf and no true minimum.", "top_above_the_reactants_eV": {"rev-vdW-DF2": 0.02, "r²SCAN+rVV10": 0.03, "optB88-vdW": 0.01, "RPBE": 0.02, "range": "0.02 eV, of values near zero (0.02 eV without RPBE)"}, "reaction_energy_eV": {"rev-vdW-DF2": -0.88, "r²SCAN+rVV10": -0.92, "optB88-vdW": -0.82, "RPBE": -0.82, "range": "0.10 eV, 12% of their mean size (0.10 eV without RPBE)", "signs": "agree"}, "rates": {"about": "By transition-state theory, at kT/h over the highest in free energy of the top and the two sides, with no tunnelling, diffusion or count of equivalent paths. Where two fragments meet, a constant is per site, and is to be multiplied by both coverages. The adsorbate's atoms vibrate harmonically on a rigid slab, with imaginary modes and those under 50 cm⁻¹ raised to that, which understates the entropy of what is loosely bound.", "°C": [200, 300, 400], "forward": "In every method its free energy only falls, so it's at the theory's ceiling of kT/h, about 1e13 per s.", "backward": {"rev-vdW-DF2_zero_point_change_to_the_top_eV": -0.03, "rev-vdW-DF2_prefactor_over_the_top_at_300_°C_per_s": "7.2e+12", "log10_rate_constant_per_s": {"rev-vdW-DF2": [3.2, 5.0, 6.2], "r²SCAN+rVV10": [2.8, 4.6, 5.9], "optB88-vdW": [3.8, 5.5, 6.6], "RPBE": [3.8, 5.5, 6.6], "range": [1.0, 0.9, 0.7], "range_without_RPBE": [1.0, 0.9, 0.7]}}}, "in_rev-vdW-DF2": {"apart": {"SiHOH*": "Si to 3 Ru; H to 1 Ru", "H*": "H to 3 Ru", "SiOH*": "Si to 4 Ru"}, "along_the_path": {"before": {"eV_against_the_top_on_the_structures_mesh": -0.02, "parting_Si3–H4_Å": 1.84, "bonded": "Si to 3 Ru; H to 1 Ru"}, "top": {"eV_against_the_top_on_the_structures_mesh": 0.0, "parting_Si3–H4_Å": 2.22, "bonded": "Si to 3 Ru; H to 1 Ru"}, "after": {"eV_against_the_top_on_the_structures_mesh": -0.2, "parting_Si3–H4_Å": 3.23, "bonded": "Si to 3 Ru; H to 2 Ru"}}, "at_the_top": {"bonds_to_the_slab_Å": {"Si3–Ru(s)": [2.31, 2.38, 2.39], "H4–Ru(s)": [1.65]}, "own_bonds_Å": {"O1–H2": 0.97, "O1–Si3": 1.64}, "bader_charge_e": 0.41, "bader_charges_e": {"O1": -1.38, "H2": 0.59, "Si3": 1.38, "H4": -0.17}, "work_function_eV": {"clean": 5.2, "with_it": 4.92}, "d_band_centre_of_the_bonded_atoms_when_clean_eV": -1.38, "largest_move_of_a_slab_atom_Å": 0.19, "wavenumbers_cm-1": "238i 96 118 172 201 242 253 305 751 907 1830 3717", "structure_Å": "O1 0.00 0.00 3.22; H2 -0.90 0.02 3.60; Si3 0.15 0.00 1.59; H4 2.36 -0.01 1.71; Ru(s) -0.46 1.36 -0.27; Ru(s) -0.46 -1.38 -0.26; Ru(s) 1.92 -0.01 0.12"}}, "run_times": ["a search for a fragment's poses with the learned potential PET-MAD (60 atoms): 323 s on 16 vCPUs (Intel Xeon).", "a search for a step's saddles with the learned potential PET-MAD (60 atoms): 688 s on 16 vCPUs (Intel Xeon).", "rev-vdW-DF2 search for a saddle and its ends in our DFT code, with the learned potential PET-MAD choosing the steps (60 atoms): 349 s on 16 vCPUs (AMD EPYC).", "rev-vdW-DF2 relaxation of a slab in our DFT code (56 atoms): 27 s on 16 vCPUs (AMD EPYC).", "rev-vdW-DF2 single point on a slab in our DFT code, with a search for lower electronic states, 3 runs (56 to 60 atoms): 19 to 688 s each on 16 vCPUs (AMD EPYC, Intel Xeon).", "r²SCAN+rVV10 single point on a slab in our DFT code, with a search for lower electronic states, 2 runs (56 to 60 atoms): 134 to 288 s each on 16 vCPUs (AMD EPYC, Intel Xeon).", "optB88-vdW single point on a slab in our DFT code, with a search for lower electronic states, 2 runs (56 to 60 atoms): 45 to 50 s each on 16 vCPUs (AMD EPYC, Intel Xeon).", "RPBE single point on a slab in our DFT code, with a search for lower electronic states, 2 runs (56 to 60 atoms): 54 to 65 s each on 16 vCPUs (Intel Xeon).", "searches for saddles and their ends with a learned potential, and not DFT (60 atoms): 18 s on one shared H100.", "rev-vdW-DF2 force constants of an adsorbate by finite differences in our DFT code (60 atoms): 809 s on 16 vCPUs (Intel Xeon)."]}